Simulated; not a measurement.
{"formula": "GdMoO4Cl", "space_group": "C2/m", "property": "magnetic ground state among collinear orders", "method": {"name": "r²SCAN", "program": "dft", "known_error": "On compounds whose moments are Gd's in our tests, it told rightly whether a magnet has a net moment or is an antiferromagnet in 74 of 88, and gave a net moment to 14 of the 68 antiferromagnets. Its competing phases and elements may have used one too. Put on one zero, their energies agreed within 0.13 meV per atom in nine of ten, but about one magnetic run in fifty ended in another state."}, "notes": ["The moments are spins alone, and a site's is that within a sphere whose radius is about 0.4 of its atom's shortest bond.", "In a wide-gap oxide of Ti, V, Nb, Ta, Mo or W, the gap in r²SCAN is typically 0 to 15% below the measured edge of absorption, by our tests."], "caution": "Some of these results are doubtful; see the notes after them.", "structure": {"cell": {"a": 10.321, "b": 7.327, "c": 6.891, "beta": 107.05}, "sites": [["Gd", "4i", 0.2225, 0, 0.113], ["Mo", "4i", 0.3627, 0, 0.7324], ["O", "4i", 0.2951, 0, 0.4693], ["O", "4i", 0.4602, 0, 0.203], ["O", "8j", 0.1978, 0.3124, 0.1526], ["Cl", "4i", 0.0105, 0, 0.7632]], "relaxed_in": "r²SCAN", "starting_structure": "a calculated one from the Materials Project"}, "values": {"magnetic_order": "antiferromagnetic", "kind_of_order_is_decided_in_this_method": false, "net_moment_μB_per_formula_unit": 0.0, "site_moments_μB": {"Gd": [6.88, -6.88]}, "list_of_orders": [{"order": "spins opposed in all of the Gd–Gd pairs at 4.09 Å, none at 4.39 Å, all at 6.33 Å, 2/3 at 6.36 Å and none at 6.58 Å", "energy_meV_per_magnetic_atom": -0.2}, {"order": "the ground state's order (spins opposed in all of the Gd–Gd pairs at 4.09 Å, all at 4.39 Å, none at 6.33 Å, all at 6.36 Å and all at 6.58 Å)", "energy_meV_per_magnetic_atom": -0.2}, {"order": "spins opposed in all of the Gd–Gd pairs at 4.09 Å, all at 4.39 Å, none at 6.33 Å, 1/3 at 6.36 Å and none at 6.58 Å", "energy_meV_per_magnetic_atom": -0.2}, {"order": "spins opposed in all of the Gd–Gd pairs at 4.09 Å, none at 4.39 Å, all at 6.33 Å, none at 6.36 Å and all at 6.58 Å", "energy_meV_per_magnetic_atom": -0.1}, {"order": "parallel spins", "energy_meV_per_magnetic_atom": 0}]}, "ground_state": {"method": "r²SCAN", "program": "dft", "energy_above_hull_meV_per_atom": 0}, "notes_on_the_results": {"notes": ["By their coarse meshes of k-points, the list's energies can be several meV off.", "The lowest orders that were compared lie within 1 meV per magnetic atom of each other, so in this method the crystal would order only below about 10 K, if at all, unless other pairs of spins couple more strongly.", "The magnetic order is undecided, since the lowest states are too close to rank with confidence. One of them has a net moment of 7.0 μB per formula unit, and the values are for another. Spins are opposed in all of the Gd–Gd pairs at 4.09 Å and in all at 4.39 Å. The spins form alternating (110) layers, 2.6 to 3.3 Å apart.", "This is the lowest state found from 12 collinear starts. The list's distances and energies, per Gd, are from rougher runs with fewer k-points, on the structure relaxed from parallel spins. With the full k-points, and relaxed only where that promised a gain, this state lies 0.2 meV per Gd below parallel spins. Relaxing this order promised next to no gain, so its structure is the one to which the parallel start relaxed. The gap depends on the order: in r²SCAN and on the same k-points, another state, with a net moment of 7.0 μB per formula unit, has a gap that is 0.07 eV narrower. The list leaves out further states, from −0.1 up."]}}